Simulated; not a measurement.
{"formula": "BaSrGa4O8", "space_group": "P-31m", "property": "band gap", "method": {"name": "HSE06, without phonons or spin–orbit coupling, but for the values that name the coupling", "program": "dft", "known_error": "In our tests on crystals other than halides to which it gave 4 to 6 eV, HSE06 missed 14 measured band gaps by 0.4 eV on average, nearly always too narrow, and 28 edges of absorption by as much, either way."}, "notes": ["HSE06's band edges were sought on its k-mesh, at points where the ground state's bands lie at or near their edges, and where its own levels pointed to a narrower gap. So a place that symmetry doesn't fix is usually taken from those bands, and is only rough.", "Coordinates of k are in the reciprocal axes of the conventional cell."], "structure": {"cell": {"a": 5.382, "c": 8.126}, "sites": [["Ba", "1a", 0, 0, 0], ["Sr", "1b", 0, 0, 0.5], ["Ga", "4h", "1/3", "2/3", 0.2246], ["O", "2c", "1/3", "2/3", 0], ["O", "6k", 0.345, 0, 0.2909]], "relaxed_in": "r²SCAN", "starting_structure": "a calculated one from the Open Quantum Materials Database"}, "values": {"band_gap_eV": 4.59, "gap_type": "indirect, but nearly direct", "valence_top_at": "near k = (0.66, −0.31, 0.42)", "conduction_bottom_at": "Γ", "least_direct_gap_eV": 4.6, "least_direct_gap_at": "Γ", "band_gap_with_spin_orbit_eV": 4.59}, "ground_state": {"method": "r²SCAN", "program": "dft", "energy_above_hull_meV_per_atom": 15, "band_gap_eV": 3.49, "magnetic_order": "none"}, "notes_on_the_results": {"notes": ["Spin–orbit coupling doesn't change the gap in r²SCAN on this structure, and so is taken not to change HSE06's.", "The remaining notes are on the crystal's structure and ground state.", "The crystal lies 15 meV per atom above another structure of this formula, one from OQMD in space group Imm2."]}, "run_times": {"this_property": ["HSE06 single point with band energies (14 atoms, 24 k-points, bands at 1 k-point): 15 s on 16 vCPUs (AMD EPYC).", "r²SCAN+SOC single point with band energies (14 atoms, 48 k-points, with a search for the band edges over many further k-points): 12 s on 16 vCPUs (AMD EPYC).", "Together these used 7.2 vCPU-minutes.", "Of these, the runs added for a study of the band edges with spin–orbit coupling (methods run: r²SCAN+SOC) used 3.2 vCPU-minutes.", "A calculation may also rest on runs that weren't added for it."]}}